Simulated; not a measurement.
{"formula": "YInBi2", "space_group": "P4/mmm", "property": "relaxed structure and formation energy", "method": {"name": "r²SCAN+rVV10", "program": "dft"}, "notes": ["A learned potential took the relaxation's first steps, and DFT finished it. No distortion of lower symmetry was looked for, except any that an order of spins or orbitals brings, so the crystal may be unstable against one.", "The values with spin–orbit coupling rest on a further run, with no atom moved. All the others leave it out.", "The hull is built from a list of measured and predicted phases of these elements, in the same method. Most of those were relaxed by a learned potential and then loosely by DFT, which in a few left the potential's cell as it was.", "In our tests the cohesive energies of 22 transition metals missed by 0.4 eV per atom on average, and a compound carries its elements' errors in proportion.", "Without spin–orbit coupling, which lowers free atoms of Tl, Pb, Bi and Po, the cohesive energy is too high.", "The states at the Fermi level are averaged over about 0.1 eV.", "The formation energy is relative to hcp Y (ferromagnetic in r²SCAN+rVV10, unlike the real metal; the moments lower that metal by about 40 meV per Y atom), fcc In and rhombohedral Bi.", "Our list of phases has no other structure of this formula, so none was compared."], "structure": {"cell": {"a": 5.145, "c": 4.212}, "sites": [["Y", "1a", 0, 0, 0], ["In", "1c", 0.5, 0.5, 0], ["Bi", "2e", 0, 0.5, 0.5]], "relaxed_in": "r²SCAN+rVV10", "before_relaxation": {"source": "a calculated one from the Alexandria database", "space_group": "P4/mmm", "cell": {"a": 5.104, "c": 4.442}, "sites": [["Y", "1a", 0, 0, 0], ["In", "1c", 0.5, 0.5, 0], ["Bi", "2e", 0, 0.5, 0.5]]}}, "values": {"formation_energy_eV_per_atom": -0.44, "energy_above_hull_meV_per_atom": 150, "cohesive_energy_eV_per_atom": 3.46, "band_gap_eV": 0.0, "states_at_fermi_level_per_eV_per_atom": 0.56, "unenhanced_sommerfeld_coefficient_mJ_per_K2_per_mol_of_atoms": 1.32, "density_g_per_cm3": 9.26, "volume_Å3_per_atom": 27.88, "magnetic_order": "none", "formation_energy_with_spin_orbit_eV_per_atom": -0.433, "band_gap_with_spin_orbit_eV": 0.0, "states_at_fermi_level_with_spin_orbit_per_eV_per_atom": 0.52, "dimensions_of_bonding": 3, "is_polar": false, "nearest_neighbours_Å": {"In–Bi": 3.32, "Y–Bi": 3.32}, "neighbours": {"Y": "8 Bi at 3.32 Å and 4 In at 3.64 Å [cuboctahedron]", "In": "8 Bi at 3.32 Å and 4 Y at 3.64 Å", "Bi": "4 Y at 3.32 Å, 4 In at 3.32 Å and 4 Bi at 3.64 Å [cuboctahedron]"}, "lowest_mixture_of_other_formulas": [{"formula": "InBi", "space_group": "F-43m", "share_of_atoms": 0.5, "formation_energy_eV_per_atom": -0.04, "structure_is_from": "the Materials Project"}, {"formula": "YBi", "space_group": "Fm-3m", "share_of_atoms": 0.5, "formation_energy_eV_per_atom": -1.141, "structure_is_from": "the Materials Project"}], "energy_above_that_mixture_meV_per_atom": 150}, "notes_on_the_results": {"notes": ["The InBi in the mixture lies 13 meV per atom below a measured form, which is in space group P4/nmm (COD 9008957).", "No lower state came from starting with parallel or opposed spins."], "on_the_method": {"known_error": "On compounds with a large volume per atom in our tests, it missed measured formation enthalpies by 0.06 eV per atom and volumes by 1.7% on average. Its competing phases and elements may have used any of our builds. Put on one zero, their energies agreed within 0.13 meV per atom in nine of ten, but about one magnetic run in fifty ended in another state."}}, "run_times": {"relaxation_and_ground_state": ["The learned potential PET-MAD, first guess at the structure, which DFT may not use (4 atoms): 10 s on 4 vCPUs (Intel Xeon).", "r²SCAN+rVV10 single point, 8 runs: from 7 s (4 atoms, 288 k-points, light settings) to 17 s (8 atoms, 144 k-points, spin-polarised, light settings) on 4 vCPUs (Intel Xeon), summing to 89 s.", "r²SCAN+rVV10 relaxation, 2 runs (4 atoms, 7 steps): 15 s (320 k-points) and 15 s (350 k-points) on 4 vCPUs (Intel Xeon).", "r²SCAN+rVV10 relaxation (4 atoms, 1,936 k-points, 8 steps): 23 s on 16 vCPUs (Intel Xeon).", "r²SCAN+rVV10 single point with band energies (4 atoms, 384 k-points, bands at 198 k-points): 13 s on 4 vCPUs (Intel Xeon).", "r²SCAN+rVV10 single point with density of states (4 atoms, 1,372 k-points): 20 s on 4 vCPUs (Intel Xeon).", "r²SCAN+rVV10+SOC single point with density of states (4 atoms, 1,372 k-points): 20 s on 16 vCPUs (Intel Xeon).", "Together these used 22 vCPU-minutes."]}}